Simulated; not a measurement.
{"formula": "MgMnGaO4", "space_group": "P4_122", "property": "effective masses", "method": {"name": "r²SCAN+U without spin–orbit coupling or phonons, as the bare bands' conductivity masses, averaged over each edge's carriers at 300 K", "program": "The DFT code and BoltzTraP2 26.3.1"}, "notes": ["A carrier's mass is the harmonic mean over directions.", "The distance to the next band is the least at one k-point, among the states within 0.1 eV of the edge.", "The moments are held in their order, which a real crystal may have lost at 300 K. Another order, even of nearly the same energy, can halve or double a heavy mass.", "Values are capped at 50 mₑ. A heavier mass is only rough, and the interpolation's noise can make it far too light.", "These masses can depend strongly on the U, and with the same U two codes differed by a quarter in one of our tests. Real carriers in such a crystal may hop as small polarons, which are left out.", "The remaining notes are on the crystal's structure and ground state.", "In our tests on oxides, the gap in r²SCAN with a U missed measured ones by 0.5 eV on average, and was about as often too wide as too narrow.", "r²SCAN+U can choose the wrong magnetic order, or give one to a crystal that really has none."], "caution": "Some of these results are doubtful; see the notes after them.", "values": {"electron_mass_mₑ": 4.7, "electron_masses_by_direction_mₑ": {"in the ab plane": 3.2, "along c": "over 50"}, "electron_density_of_states_mass_mₑ": 7.7, "effective_density_of_conduction_states_at_300_K_per_cm3": 5.3e+20, "distance_to_the_next_conduction_band_of_its_spin_eV": 0.0, "hole_mass_mₑ": 47, "hole_masses_by_direction_mₑ": {"in the ab plane": "over 50", "along c": 32}, "hole_density_of_states_mass_mₑ": 34, "effective_density_of_valence_states_at_300_K_per_cm3": 5e+21, "distance_to_the_next_valence_band_of_its_spin_eV": 0.0}, "structure": {"cell": {"a": 5.804, "c": 8.831}, "sites": [["Mg", "4c", 0.2484, 0.2484, 0.375], ["Mn", "4a", 0, 0.2512, 0], ["Ga", "4b", 0.5, 0.2504, 0], ["O", "8d", 0.0295, 0.2489, 0.7502], ["O", "8d", 0.2498, 0.4806, 0.9853]], "relaxed_in": "r²SCAN+U (U = 1.7 eV on Mn)", "starting_structure": "a calculated one from the Open Quantum Materials Database"}, "ground_state": {"method": "r²SCAN+U", "program": "dft", "energy_above_hull_meV_per_atom": 33, "magnetic_order": "antiferromagnetic"}, "notes_on_the_results": {"notes": ["Electrons: 3.23 mₑ in the ab plane and 57 along c, with a harmonic mean of 4.71. Their density-of-states mass, with all bands and valleys, is 7.69 mₑ. Two bands of one spin meet at the edge, to within 5 meV.", "Holes: 62 mₑ in the ab plane and 31.8 along c, with a harmonic mean of 47.2. Their density-of-states mass, with all bands and valleys, is 34.2 mₑ. At the edge's own wavevector, the next band of its spin lies 0.02 eV lower. Among the states within 0.1 eV of the edge, that vertical distance falls to zero.", "The gap of these bands, 1.74 eV, is well under HSE06's, 3.24, but HSE06 can overstate the gaps of such compounds, so either may be the nearer.", "The magnetic cell is twice as large as the crystal's primitive cell. That folds the bands, so the next band can be the same one, brought from another wavevector.", "The remaining notes are on the crystal's structure and ground state.", "In rougher runs, whose k-points may differ, another magnetic order lies only 2.0 meV per Mn above the one that is given, and has a gap in r²SCAN+U that is about 0.5 eV narrower."], "on_the_method": {"known_error": "We have no test on magnets or on bands as narrow as its electrons' and holes', whose masses depend strongly on the functional and the U, and whose real carriers often hop as small polarons."}}, "run_times": {"this_property": ["r²SCAN+U single point with band energies, 8 runs (56 atoms, 96 k-points, spin-polarised): from 41 s (bands at 2 k-points) to 5.3 min (bands at 160 k-points) on 16 vCPUs (AMD EPYC), summing to 25 min.", "BoltzTraP2, band interpolation and Boltzmann transport (56 atoms, 16 bands, 80 irreducible k-points): 5 s on 4 vCPUs (AMD EPYC).", "Together these used 6.7 vCPU-hours."]}}